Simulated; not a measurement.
{"formula": "MgGe(PO4)2", "space_group": "C2/m", "property": "infrared spectrum", "method": {"name": "r²SCAN, from the harmonic vibrations at Γ and the Born charges", "program": "dft", "known_error": "In our tests of r²SCAN on 200 measured infrared and Raman lines of 41 crystals, half of the frequencies were within 1.6% and nine in ten within 7%, soft ones worst, but no intensity was compared with a measurement."}, "notes": ["By symmetry, the optical modes are 9Ag + 6Bg, seen in Raman spectra alone; and 7Au + 11Bu, seen in infrared spectra alone.", "Only a few kinds of bond are examined in naming a mode's motion, so it may also stretch others.", "The lines are at their harmonic, transverse frequencies. Stability away from Γ wasn't calculated. Intensities are areas, averaged over directions and for a mole of the formula as it's written. A relative one has the largest as 100, and is null where symmetry forbids the line. Brackets give the direction of the field that is absorbed. Only the main shares of the kinetic energy are given.", "The remaining notes are on the crystal's structure and ground state.", "The gap in r²SCAN is typically 20 to 30% too narrow, by our tests."], "values": {"infrared_active_lines": 18, "strongest_line_cm-1": 903, "its_intensity_km_per_mol": 2219, "total_intensity_km_per_mol": 9111, "highest_polar_longitudinal_frequency_cm-1": 1286, "lines": [{"frequency_cm-1": 157, "symmetry": "Au (∥ b)", "relative_intensity": 3, "raman_active": false, "kinetic_energy": "Mg 81%"}, {"frequency_cm-1": 200, "symmetry": "Au (∥ b)", "relative_intensity": 6, "raman_active": false, "kinetic_energy": "O 83%, Ge 16%", "motion": "turns PO₄ groups"}, {"frequency_cm-1": 203, "symmetry": "Bg", "relative_intensity": null, "raman_active": true, "kinetic_energy": "O 96%", "motion": "turns PO₄ groups"}, {"frequency_cm-1": 204, "symmetry": "Ag", "relative_intensity": null, "raman_active": true, "kinetic_energy": "O 70%, P 30%", "motion": "shifts PO₄ groups"}, {"frequency_cm-1": 218, "symmetry": "Bu (⊥ b)", "relative_intensity": 10, "raman_active": false, "kinetic_energy": "Mg 54%, Ge 23%, O 16%"}, {"frequency_cm-1": 222, "symmetry": "Bu (⊥ b)", "relative_intensity": 10, "raman_active": false, "kinetic_energy": "O 52%, Ge 23%, Mg 21%"}, {"frequency_cm-1": 272, "symmetry": "Au (∥ b)", "relative_intensity": 10, "raman_active": false, "kinetic_energy": "O 91%", "motion": "turns PO₄ groups"}, {"frequency_cm-1": 280, "symmetry": "Ag", "relative_intensity": null, "raman_active": true, "kinetic_energy": "O 73%, P 27%", "motion": "shifts PO₄ groups"}, {"frequency_cm-1": 282, "symmetry": "Bg", "relative_intensity": null, "raman_active": true, "kinetic_energy": "O 73%, P 27%", "motion": "shifts PO₄ groups"}, {"frequency_cm-1": 301, "symmetry": "Au (∥ b)", "relative_intensity": 35, "raman_active": false, "kinetic_energy": "O 63%, Ge 32%"}, {"frequency_cm-1": 333, "symmetry": "Bu (⊥ b)", "relative_intensity": 14, "raman_active": false, "kinetic_energy": "Ge 45%, Mg 33%, O 19%"}, {"frequency_cm-1": 357, "symmetry": "Bg", "relative_intensity": null, "raman_active": true, "kinetic_energy": "O 99%", "motion": "turns PO₄ groups"}, {"frequency_cm-1": 416, "symmetry": "Bu (⊥ b)", "relative_intensity": 13, "raman_active": false, "kinetic_energy": "O 55%, Mg 40%"}, {"frequency_cm-1": 425, "symmetry": "Ag", "relative_intensity": null, "raman_active": true, "kinetic_energy": "O 85%", "motion": "turns PO₄ groups"}, {"frequency_cm-1": 454, "symmetry": "Bu (⊥ b)", "relative_intensity": 9, "raman_active": false, "kinetic_energy": "O 50%, Ge 42%"}, {"frequency_cm-1": 459, "symmetry": "Ag", "relative_intensity": null, "raman_active": true, "kinetic_energy": "O 98%", "motion": "bends PO₄ groups"}, {"frequency_cm-1": 491, "symmetry": "Au (∥ b)", "relative_intensity": 2, "raman_active": false, "kinetic_energy": "O 95%", "motion": "bends PO₄ groups"}, {"frequency_cm-1": 502, "symmetry": "Bg", "relative_intensity": null, "raman_active": true, "kinetic_energy": "O 99%", "motion": "bends PO₄ groups"}, {"frequency_cm-1": 505, "symmetry": "Bu (⊥ b)", "relative_intensity": 18, "raman_active": false, "kinetic_energy": "O 65%, Mg 28%", "motion": "bends PO₄ groups"}, {"frequency_cm-1": 557, "symmetry": "Ag", "relative_intensity": null, "raman_active": true, "kinetic_energy": "O 70%, P 30%", "motion": "bends PO₄ groups"}, {"frequency_cm-1": 557, "symmetry": "Bu (⊥ b)", "relative_intensity": 12, "raman_active": false, "kinetic_energy": "O 64%, P 33%", "motion": "bends PO₄ groups"}, {"frequency_cm-1": 558, "symmetry": "Au (∥ b)", "relative_intensity": 0, "raman_active": false, "kinetic_energy": "O 59%, P 32%", "motion": "bends PO₄ groups"}, {"frequency_cm-1": 565, "symmetry": "Bg", "relative_intensity": null, "raman_active": true, "kinetic_energy": "O 71%, P 29%", "motion": "bends PO₄ groups"}, {"frequency_cm-1": 675, "symmetry": "Bu (⊥ b)", "relative_intensity": 17, "raman_active": false, "kinetic_energy": "O 64%, P 27%", "motion": "bends PO₄ groups"}, {"frequency_cm-1": 681, "symmetry": "Ag", "relative_intensity": null, "raman_active": true, "kinetic_energy": "O 84%, P 16%", "motion": "bends PO₄ groups"}, {"frequency_cm-1": 875, "symmetry": "Bg", "relative_intensity": null, "raman_active": true, "kinetic_energy": "O 62%, P 38%", "motion": "stretches P–O antisymmetrically"}, {"frequency_cm-1": 903, "symmetry": "Au (∥ b)", "relative_intensity": 100, "raman_active": false, "kinetic_energy": "O 58%, P 41%", "motion": "stretches P–O antisymmetrically"}, {"frequency_cm-1": 937, "symmetry": "Ag", "relative_intensity": null, "raman_active": true, "kinetic_energy": "O 73%, P 27%", "motion": "stretches P–O antisymmetrically"}, {"frequency_cm-1": 947, "symmetry": "Bu (⊥ b)", "relative_intensity": 30, "raman_active": false, "kinetic_energy": "O 85%", "motion": "stretches P–O"}, {"frequency_cm-1": 1038, "symmetry": "Ag", "relative_intensity": null, "raman_active": true, "kinetic_energy": "O 88%", "motion": "stretches P–O"}, {"frequency_cm-1": 1059, "symmetry": "Bu (⊥ b)", "relative_intensity": 64, "raman_active": false, "kinetic_energy": "O 78%, P 21%", "motion": "stretches P–O"}, {"frequency_cm-1": 1200, "symmetry": "Bu (⊥ b)", "relative_intensity": 58, "raman_active": false, "kinetic_energy": "O 63%, P 36%", "motion": "stretches P–O antisymmetrically"}, {"frequency_cm-1": 1250, "symmetry": "Ag", "relative_intensity": null, "raman_active": true, "kinetic_energy": "O 59%, P 41%", "motion": "stretches P–O antisymmetrically"}]}, "structure": {"cell": {"a": 7.677, "b": 5.141, "c": 6.363, "beta": 91.11}, "sites": [["Mg", "2a", 0, 0, 0], ["Ge", "2c", 0, 0, 0.5], ["P", "4i", 0.3489, 0, 0.2656], ["O", "4i", 0.2349, 0, 0.4608], ["O", "4i", 0.2527, 0, 0.0609], ["O", "8j", 0.0312, 0.2522, 0.7204]], "relaxed_in": "r²SCAN", "starting_structure": "a calculated one, made by putting other elements into a structure from the Materials Project or the Crystallography Open Database and relaxing it with the learned potential PET-OMat"}, "ground_state": {"method": "r²SCAN", "program": "dft", "energy_above_hull_meV_per_atom": 29, "magnetic_order": "none"}, "notes_on_the_results": {"notes": ["The Born charges, as means over directions and each element's atoms, are 2.29 for Mg, 4.21 for Ge, 3.66 for P and −1.73 for O. A line's dipole needn't follow from the mean Born charges, since their principal values run from −3.00 to −1.08 for O."]}, "run_times": {"this_property": ["r²SCAN DFPT Γ-point phonons, permittivity and Born charges with their ground state (12 atoms, 75 k-points, further k-points of its own for the field's response): 24 s on 16 vCPUs (Intel Xeon)."]}}